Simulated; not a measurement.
{"material": "Re(0001) on CoSi₂(111) (fluorite structure)", "family": "metal films on ceramics with which they would react", "design": {"metal": "Re(0001)", "substrate": "CoSi2(111)"}, "interface": "Re(0001) on CoSi₂(111) (fluorite structure)", "metal_structure": "hcp", "model": "A clean film on a clean face, at 0 K. It is strained to a common cell with at least six of its atoms to a layer, and never to a smaller one or a multiple of that, even where the two lattices match, so it usually meets the face at many different sites. The work of adhesion is the work to part them, or twice the metal's surface energy if that is less. The contact angle follows from it by the Young–Dupré equation.", "method": "r²SCAN+rVV10 with PAW at 450 eV, in the DFT code. The learned potential PET-MAD searched for the face's reconstruction and the film's placing, and DFT relaxed the lowest that it found, with the ceramic's lower half held and the film's outer layers rigid. There is no dipole correction. Each material's crystal and surface energy, and an insulator's band edges, were calculated once beforehand, and aren't among this design's timed runs.", "check_against_measurements": {"summary": "This method failed its check. On 45 pairs that would react, changes in the work of adhesion were 1.3 J/m² from those of liquid drops, mostly read at second hand, where 0.45 was allowed and predicting none gives 0.94. Under half of the large changes had the right sign. The drops' works were divided by 0.78, for temperature. A real drop lies on the products of its reaction, while this film lies on the unreacted crystal. The angle was not scored, and the height and any barrier are unchecked.", "properties": {}}, "work_of_adhesion_J_per_m2": 4.23, "work_to_part_J_per_m2": 4.23, "work_to_part_before_sides_relax_J_per_m2": 4.89, "work_to_part_by_PET_MAD_J_per_m2": 3.74, "given_back_as_sides_relax_J_per_m2": {"film": 0.44, "ceramic": 0.23}, "contact_angle_degrees": 71, "metal_surface_energy_J_per_m2": 3.21, "ceramic_surface_energy_mean_of_both_faces_J_per_m2": 1.98, "first_layer_above_highest_ceramic_atom_angstrom": 2.0, "first_layer_to_nearest_ceramic_atom": {"Re–Si": {"least_angstrom": 2.36, "mean_angstrom": 2.5, "film_atoms": 13, "film_atoms_near_the_least": 12, "near_means_within_angstrom": 0.35}, "Re–Co": {"least_angstrom": 2.78, "mean_angstrom": 2.88, "film_atoms": 13, "film_atoms_near_the_least": 13, "near_means_within_angstrom": 0.35}}, "in_the_top_angstrom_of_a_cell_of_the_bare_face": "1 Si and 1 Co", "area_angstrom2": 85.4, "film_principal_strains": [0.0006, 0.0006], "angle_as_laid_between_film_shortest_in_plane_bond_and_face_shortest_repeat_degrees": 5.2, "k_mesh": [3, 3, 1], "crystals": ["CoSi₂ is indexed in Fm-3m, with a = 5.308 Å, as DFT relaxed it. It started from the Crystallography Open Database's entry 1008148, which PET-MAD relaxed first."], "structure_relaxed_by_PET_MAD": {"cell_angstrom": [[-1.877, 9.751, 0.0], [-7.506, -6.501, 0.0], [0.0, 0.0, 27.177]], "elements": ["Si", "Si", "Si", "Si", "Si", "Si", "Si", "Co", "Co", "Co", "Co", "Co", "Co", "Co", "Si", "Si", "Si", "Si", "Si", "Si", "Si", "Si", "Si", "Si", "Si", "Si", "Si", "Si", "Co", "Co", "Co", "Co", "Co", "Co", "Co", "Si", "Si", "Si", "Si", "Si", "Si", "Si", "Si", "Si", "Si", "Si", "Si", "Si", "Si", "Co", "Co", "Co", "Co", "Co", "Co", "Co", "Si", "Si", "Si", "Si", "Si", "Si", "Si", "Re", "Re", "Re", "Re", "Re", "Re", "Re", "Re", "Re", "Re", "Re", "Re", "Re", "Re", "Re", "Re", "Re", "Re", "Re", "Re", "Re", "Re", "Re", "Re", "Re", "Re", "Re", "Re", "Re", "Re", "Re", "Re", "Re", "Re", "Re", "Re", "Re", "Re", "Re", "Re", "Re", "Re", "Re", "Re", "Re", "Re", "Re", "Re", "Re", "Re", "Re", "Re"], "positions_angstrom": [[-3.748, 2.173, 5.5], [-1.872, 5.423, 5.5], [-7.501, 2.173, 5.5], [-1.872, -1.078, 5.5], [-7.501, -4.328, 5.5], [-5.625, -1.078, 5.5], [-5.625, 5.423, 5.5], [-5.623, 1.09, 6.154], [-3.746, 4.341, 6.154], [-1.869, 7.591, 6.154], [-3.746, -2.16, 6.154], [-1.869, 1.09, 6.154], [-7.499, -2.16, 6.154], [-7.499, 4.341, 6.154], [-7.498, 0.007, 6.939], [-5.622, 3.257, 6.939], [-3.745, 6.508, 6.939], [-5.622, -3.243, 6.939], [-3.745, 0.007, 6.939], [-1.869, 3.257, 6.939], [-7.498, -6.494, 6.939], [-5.63, 1.084, 8.44], [-3.753, 4.334, 8.44], [-1.876, 7.584, 8.44], [-3.753, -2.167, 8.44], [-1.876, 1.084, 8.44], [-7.506, -2.167, 8.44], [-7.506, 4.334, 8.44], [-7.506, 0.0, 9.237], [-5.63, 3.25, 9.237], [-3.753, 6.501, 9.237], [-5.63, -3.25, 9.237], [-3.753, 0.0, 9.237], [-1.877, 3.25, 9.237], [0.0, 0.0, 9.237], [-3.754, 2.165, 9.908], [-1.871, 5.418, 9.908], [-7.517, 2.156, 10.049], [-1.88, -1.064, 10.05], [-7.486, -4.337, 10.05], [-5.627, -1.082, 10.073], [-5.63, 5.422, 9.905], [-7.469, -0.019, 11.568], [-5.661, 3.25, 11.454], [-3.727, 6.53, 11.454], [-5.624, -3.214, 11.569], [-3.783, -0.021, 11.567], [-1.856, 3.215, 11.456], [-1.872, 9.748, 11.538], [-3.776, 2.197, 12.13], [-1.887, 5.376, 12.13], [-7.622, 2.135, 12.52], [-1.842, -0.968, 12.517], [-7.415, -4.425, 12.52], [-5.626, -1.086, 12.691], [-5.582, 5.42, 12.127], [-5.596, 1.275, 12.988], [-3.748, 4.332, 12.945], [-1.99, 7.408, 13.013], [-3.597, -2.293, 12.987], [-1.967, 1.27, 13.013], [-7.682, -2.239, 12.986], [-7.287, 4.324, 13.016], [-15.377, -0.992, 15.079], [-13.812, 1.242, 15.17], [-16.41, 1.588, 15.173], [-9.383, 3.247, 14.449], [-12.095, 3.428, 15.08], [-14.811, 3.664, 15.173], [-10.055, 10.556, 15.075], [-10.458, 5.793, 15.004], [-13.262, 5.934, 14.897], [-16.022, 6.158, 15.004], [-11.646, 8.294, 14.898], [-12.622, -1.238, 14.895], [-11.045, 1.042, 15.003], [-13.844, -0.381, 17.235], [-12.258, 1.906, 17.226], [-15.011, 2.163, 17.35], [-15.461, -2.61, 17.118], [-10.653, 4.164, 17.116], [-13.393, 4.448, 17.237], [-16.166, 4.678, 17.227], [-9.106, 6.41, 17.229], [-11.85, 6.682, 17.099], [-14.558, 6.918, 17.1], [-10.294, 8.926, 17.235], [-13.001, 9.144, 17.099], [-9.54, 1.69, 17.114], [-15.299, -1.002, 19.452], [-13.711, 1.248, 19.452], [-16.454, 1.498, 19.452], [-9.38, 3.248, 19.452], [-12.123, 3.498, 19.452], [-14.866, 3.748, 19.452], [-10.102, 10.499, 19.452], [-10.535, 5.748, 19.452], [-13.278, 5.999, 19.452], [-16.021, 6.249, 19.452], [-11.69, 8.249, 19.452], [-12.556, -1.252, 19.452], [-10.968, 0.998, 19.452], [-13.856, -0.335, 21.677], [-12.268, 1.915, 21.677], [-15.01, 2.165, 21.677], [-15.443, -2.586, 21.677], [-10.68, 4.165, 21.677], [-13.422, 4.415, 21.677], [-16.165, 4.665, 21.677], [-9.092, 6.415, 21.677], [-11.835, 6.665, 21.677], [-14.577, 6.915, 21.677], [-10.247, 8.916, 21.677], [-12.989, 9.166, 21.677], [-9.525, 1.665, 21.677]]}, "structure_relaxed_by_DFT": {"cell_angstrom": [[-1.877, 9.751, 0.0], [-7.506, -6.501, 0.0], [0.0, 0.0, 27.177]], "elements": ["Si", "Si", "Si", "Si", "Si", "Si", "Si", "Co", "Co", "Co", "Co", "Co", "Co", "Co", "Si", "Si", "Si", "Si", "Si", "Si", "Si", "Si", "Si", "Si", "Si", "Si", "Si", "Si", "Co", "Co", "Co", "Co", "Co", "Co", "Co", "Si", "Si", "Si", "Si", "Si", "Si", "Si", "Si", "Si", "Si", "Si", "Si", "Si", "Si", "Co", "Co", "Co", "Co", "Co", "Co", "Co", "Si", "Si", "Si", "Si", "Si", "Si", "Si", "Re", "Re", "Re", "Re", "Re", "Re", "Re", "Re", "Re", "Re", "Re", "Re", "Re", "Re", "Re", "Re", "Re", "Re", "Re", "Re", "Re", "Re", "Re", "Re", "Re", "Re", "Re", "Re", "Re", "Re", "Re", "Re", "Re", "Re", "Re", "Re", "Re", "Re", "Re", "Re", "Re", "Re", "Re", "Re", "Re", "Re", "Re", "Re", "Re", "Re", "Re", "Re"], "positions_angstrom": [[-3.748, 2.173, 5.5], [-1.872, 5.423, 5.5], [-7.501, 2.173, 5.5], [-1.872, -1.078, 5.5], [-7.501, -4.328, 5.5], [-5.625, -1.078, 5.5], [-5.625, 5.423, 5.5], [-5.623, 1.09, 6.154], [-3.746, 4.341, 6.154], [-1.869, 7.591, 6.154], [-3.746, -2.16, 6.154], [-1.869, 1.09, 6.154], [-7.499, -2.16, 6.154], [-7.499, 4.341, 6.154], [-7.498, 0.007, 6.939], [-5.622, 3.257, 6.939], [-3.745, 6.508, 6.939], [-5.622, -3.243, 6.939], [-3.745, 0.007, 6.939], [-1.869, 3.257, 6.939], [-7.498, -6.494, 6.939], [-5.63, 1.084, 8.44], [-3.753, 4.334, 8.44], [-1.876, 7.584, 8.44], [-3.753, -2.167, 8.44], [-1.876, 1.084, 8.44], [-7.506, -2.167, 8.44], [-7.506, 4.334, 8.44], [-7.506, 0.0, 9.237], [-5.63, 3.25, 9.237], [-3.753, 6.501, 9.237], [-5.63, -3.25, 9.237], [-3.753, 0.0, 9.237], [-1.877, 3.25, 9.237], [0.0, 0.0, 9.237], [-3.754, 2.158, 9.906], [-1.867, 5.42, 9.906], [-7.526, 2.154, 10.074], [-1.878, -1.059, 10.073], [-7.483, -4.344, 10.074], [-5.629, -1.083, 10.098], [-5.636, 5.424, 9.904], [-7.474, -0.006, 11.542], [-5.692, 3.238, 11.473], [-3.728, 6.561, 11.473], [-5.637, -3.221, 11.542], [-3.773, -0.024, 11.542], [-1.834, 3.2, 11.474], [-1.876, 9.751, 11.514], [-3.78, 2.196, 12.134], [-1.886, 5.377, 12.134], [-7.619, 2.149, 12.53], [-1.835, -0.976, 12.529], [-7.43, -4.424, 12.53], [-5.628, -1.084, 12.618], [-5.586, 5.426, 12.13], [-5.606, 1.264, 12.969], [-3.751, 4.333, 12.971], [-1.975, 7.42, 13.001], [-3.606, -2.28, 12.969], [-1.966, 1.251, 13.0], [-7.672, -2.239, 12.968], [-7.311, 4.33, 13.002], [-15.352, -1.006, 15.09], [-13.794, 1.251, 15.172], [-16.414, 1.571, 15.172], [-9.381, 3.25, 14.425], [-12.094, 3.46, 15.089], [-14.827, 3.68, 15.172], [-10.083, 10.548, 15.089], [-10.467, 5.78, 15.022], [-13.262, 5.959, 14.926], [-16.032, 6.176, 15.022], [-11.664, 8.289, 14.926], [-12.605, -1.244, 14.924], [-11.03, 1.047, 15.022], [-13.845, -0.377, 17.198], [-12.268, 1.901, 17.207], [-15.012, 2.167, 17.304], [-15.462, -2.605, 17.091], [-10.655, 4.164, 17.09], [-13.392, 4.45, 17.198], [-16.154, 4.676, 17.206], [-9.108, 6.425, 17.207], [-11.851, 6.676, 17.1], [-14.565, 6.926, 17.101], [-10.292, 8.929, 17.199], [-12.992, 9.151, 17.1], [-9.537, 1.692, 17.09], [-15.301, -1.0, 19.449], [-13.713, 1.25, 19.449], [-16.456, 1.5, 19.449], [-9.382, 3.25, 19.449], [-12.125, 3.5, 19.449], [-14.868, 3.75, 19.449], [-10.104, 10.501, 19.449], [-10.537, 5.75, 19.449], [-13.28, 6.001, 19.449], [-16.023, 6.251, 19.449], [-11.692, 8.251, 19.449], [-12.558, -1.25, 19.449], [-10.97, 1.0, 19.449], [-13.857, -0.333, 21.674], [-12.27, 1.917, 21.674], [-15.012, 2.167, 21.674], [-15.445, -2.584, 21.674], [-10.682, 4.167, 21.674], [-13.424, 4.417, 21.674], [-16.167, 4.667, 21.674], [-9.094, 6.417, 21.674], [-11.836, 6.667, 21.674], [-14.579, 6.917, 21.674], [-10.249, 8.918, 21.674], [-12.991, 9.168, 21.674], [-9.527, 1.667, 21.674]]}, "notes_on_the_results": {"warnings": ["The ceramic itself would cleave for less than the work of adhesion, at 3.95 J/m².", "By PET-MAD's energies of known phases, these two would react, by 0.10 eV an atom. This is their contact before any new phase has grown."]}, "run_times": ["search of a film's placings with PET-MAD (115 atoms): 73 s on 16 vCPUs (AMD EPYC).", "r²SCAN+rVV10 relaxation of a slab, 5 runs (52 to 115 atoms): 40 to 370 s each on 16 vCPUs (AMD EPYC, Intel Xeon)."]}